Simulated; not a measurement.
{"property": "formation energy and charge levels of a defect in a 2D semiconductor or insulator", "host": "monolayer WS₂ (2H) under 2% biaxial tension", "formula": "WS2", "defect": "Mo on a site of W", "symbol": "Mo_W", "series": ["Atoms on a site of W, in monolayer WS₂ under 2% biaxial tension, with what is put in changing", "Mo_W in monolayer WS₂, with the biaxial strain changing"], "method": "Plane-wave PAW DFT in our DFT code, on a free-standing monolayer that repeats only in its plane, with no symmetry and no vibrations. r²SCAN+rVV10 made 50 rough relaxations in a cell of 48 sites at one k-point, from different sites, remade bonds, random moves and net spins, and from the lowest neutral shapes among 120 relaxations in the learned potential PET-MAD and in another. r²SCAN+rVV10 relaxed the lowest few at each charge in the main cell of 108 sites at Γ, and HSE06, which has no dispersion here, relaxed the lowest few of those, and each charge's shape at the next. r²SCAN+rVV10 also tried HSE06's lowest. rev-vdW-DF2 relaxed only r²SCAN+rVV10's lowest, or failing that HSE06's. Each of these three functionals has its own lattice, which is strained and held. Forces were brought under 0.025 eV/Å. The charges from −2 to +2 were tried. The screened hybrid is a single point on HSE06's structure. It is r²SCAN with a share of exact exchange that follows the sheet's calculated screening, from 6% at short range to 100% at long range. Spin–orbit coupling is only in the values that name it, which are single points with any moment along the normal. Each listed charge's lowest state in the main cell was tested by our DFT code's search for lower electronic states. A charged cell is corrected to a lone defect by our own form of the dielectric-slab correction (after Komsa and others, Phys. Rev. X 4, 031044), with r²SCAN+rVV10's static polarisabilities and the far atoms' potentials.", "lab_check_and_known_error": "This kind missed its lab check for levels, sites and ionisation energies, and passed it for the type of doping. The levels were measured by tunnelling in Mo and W dichalcogenides on substrates, while these sheets are free, and are themselves uncertain by 0.1 to 0.35 eV. With spin–orbit shifts added, HSE06's one-electron levels missed 21 measured depths by 0.30 eV on average (14% of the gap, against a mark of 10%), mostly by being shallower, and ordered 87% of clearly different pairs rightly. Its charge transition levels missed 12 by 0.29 eV (15%), the screened hybrid's by 0.27 (14%), and both ordered only 55% rightly. HSE06 had the measured type of doping in 24 of 26 cases, and the site, shape or spin in 10 of 14, some of them measured on thicker crystals, and two hosts' ionisation energies missed by 3% on average. Before doubtful measurements were set aside those were 25 of 29, 10 of 15 and, for three hosts, 6%. No formation energy was checked against a measurement. In r²SCAN+rVV10, and mostly in Mo and W dichalcogenides, a cell about twice as large moved formation energies and levels by 0.02 eV on average (under 1% of the mean energy or gap), though a shallow carrier's can move by 0.2. In that functional VASP repeated 49 formation energies to 0.02 eV on average (0.7% of their mean size), and 99 levels to under 0.01 eV (0.3% of the gap). In 59 cases from across this kind, a search with three times the starts found an HSE06 state that was over 0.1 eV lower (4% of a typical gap) at 10 of 195 charges, by up to 0.85 eV, though at none in a Mo or W dichalcogenide.", "definitions": "A defect counts as named while its guests stay near their sites and no other atom leaves its own by most of a bond. Other defects of the same atoms, such as swaps, weren't searched in full. Charge transition levels are thermodynamic, between the lowest shapes and spins found at each charge, and include the weakly screened energy of charging a sheet in vacuum. Of the band gaps, only the screened hybrid's and G₀W₀'s have that energy too, so a level just beyond another method's edge (a negative depth) can be inside a free sheet's gap. The screened hybrid's depths can be a few tenths of an eV too large, as its gap is mostly wider than G₀W₀'s and lacks spin–orbit coupling. A substrate or a dielectric would narrow the gap, and make donors and acceptors shallower. A carrier spreads over the cell if its mean weight on the outer half of the atoms is over 60% of that on all. A charge that is only such a carrier isn't counted, and a method that doesn't hold a charge has no value for its levels. A defect that is positive at mid-gap acts as a donor, and one that is negative as an acceptor, while a neutral one may still be a deep trap. There two charges are given where a level lies within 0.1 eV, and a neutral defect's spread carrier counts as given up. The screening length is 2π times the in-plane polarisability. One-electron levels are Kohn–Sham eigenvalues above that method's valence band, aligned by the far atoms with no charge correction. They're among the ten bands on either side of the last filled one, less those that spread over the cell. Without spin or spin–orbit coupling each holds two electrons. HSE06's solid reservoirs have r²SCAN+rVV10's cells, which are scaled to its own minimum unless they hold layers, chains or molecules. In a limit that is rich in one of the host's elements, the monolayer sets the other's, and no further compound is considered. A method in which the monolayer is unstable against its elements has no such limits. Heights count from the bent sheet, and nearest atoms are in Å from the defect's middle, with z along the normal. Moments are Hirshfeld's. A small v is a vacancy.", "notes": ["At the charge +2, r²SCAN+rVV10 didn't hold a further hole at the defect.", "At the charge +1, r²SCAN+rVV10 didn't hold a further hole at the defect.", "At the charge -1, r²SCAN+rVV10 didn't hold a further electron at the defect.", "At the charge -2, r²SCAN+rVV10 didn't hold a further electron at the defect."], "host_values": {"lattice_constants_Å": {"HSE06": [3.222], "r²SCAN+rVV10": [3.233], "rev-vdW-DF2": [3.237]}, "bonds_in_HSE06_Å": {"W–S": [2.41]}, "band_gap_eV": {"HSE06": 1.87, "screened hybrid": 2.42, "r²SCAN+rVV10": 1.47, "rev-vdW-DF2": 1.45, "r²SCAN+rVV10 with spin–orbit coupling": 1.43}, "valence_band_from_the_vacuum_eV": {"HSE06": -6.02, "screened hybrid": -6.32, "r²SCAN+rVV10": -5.82, "rev-vdW-DF2": -5.87, "r²SCAN+rVV10 with spin–orbit coupling": -5.79}, "static_screening_length_in_r²SCAN+rVV10_Å": 39.2, "formation_energy_eV_per_formula_unit": {"HSE06": -2.7, "r²SCAN+rVV10": -2.51, "rev-vdW-DF2": -2.45}}, "formation_energy_when_neutral_eV": {"from bcc Mo and bcc W": {"HSE06": -0.2, "r²SCAN+rVV10": -0.26, "rev-vdW-DF2": -0.21}, "on the two limits": "They are lower bounds, since a guest's own compounds with the host's elements may form first, which can raise them by several eV.", "W-rich, with Mo from bcc Mo": {"HSE06": -0.2, "r²SCAN+rVV10": -0.26, "rev-vdW-DF2": -0.21}, "S-rich, with Mo from bcc Mo": {"HSE06": -2.9, "r²SCAN+rVV10": -2.77, "rev-vdW-DF2": -2.66}}, "charge_with_the_Fermi_level_at_mid_gap": {"HSE06": "0", "screened hybrid": "0", "r²SCAN+rVV10": "0", "rev-vdW-DF2": "0"}, "charges_stable_within_the_gap": {"HSE06": [0], "screened hybrid": [0]}, "charge_transition_levels": [], "agreement_of_the_methods": "HSE06, r²SCAN+rVV10 and rev-vdW-DF2 agree on the sign of the formation energy from the elements, and span 0.06 eV, or 23% of the largest. HSE06, screened hybrid, r²SCAN+rVV10 and rev-vdW-DF2 agree on its charge at mid-gap.", "states": [{"charge": 0, "method": "HSE06", "net_spin_μB": 0, "structure": "One Mo lies on a site of W, with 6 S at 2.41 Å and 6 W at 3.22 Å.", "Bader_charges_e": ["Mo +1.29"], "one_electron_levels_in_the_gap_eV": {"HSE06": [], "r²SCAN+rVV10 with spin–orbit coupling": []}, "nearest_atoms": ["Mo 0.00 0.00 0.00", "S 0.00 1.86 1.54", "S 0.00 1.86 -1.53", "S -1.61 -0.93 1.53", "S -1.61 -0.93 -1.53", "S 1.61 -0.93 1.54", "S 1.61 -0.93 -1.53", "W -1.61 2.79 0.00", "W 3.22 -0.01 0.00", "W 1.60 2.79 0.00", "W -3.22 -0.01 0.00", "W -1.62 -2.79 0.00", "W 1.61 -2.79 0.00"]}], "run_times": ["r²SCAN+rVV10 single point in our DFT code (48 atoms): 14 s on 4 vCPUs (AMD EPYC).", "r²SCAN+rVV10 rough relaxations of the search, up to eight in turn, in our DFT code, 13 runs (48 atoms): 37 to 986 s each on 4 vCPUs (AMD EPYC 9755).", "relaxations with a learned potential, and not DFT (48 atoms): 8 s on one shared H100.", "relaxations with the learned potential PET-MAD, and not DFT (48 atoms): 81 s on 16 vCPUs (AMD EPYC).", "r²SCAN+rVV10 single point in our DFT code, 3 runs (108 atoms): 24 to 49 s each on 16 vCPUs (AMD EPYC, AMD EPYC 9755, Intel Xeon 6975P-C).", "r²SCAN+rVV10 relaxation in our DFT code, 5 runs (108 atoms): 50 to 146 s each on 16 vCPUs (AMD EPYC 9755, Intel Xeon 6975P-C).", "HSE06 single point in our DFT code (108 atoms): 12 s on one H200.", "HSE06 relaxation in our DFT code (108 atoms): 23 s on one H100.", "HSE06 search for a lower electronic state in our DFT code (108 atoms): 36 s on one H100.", "r²SCAN+rVV10 search for a lower electronic state in our DFT code (108 atoms): 384 s on 16 vCPUs (Intel Xeon 6975P-C).", "screened hybrid single point in our DFT code (108 atoms): 218 s on 32 vCPUs (AMD EPYC).", "screened hybrid single point with a search for a lower electronic state in our DFT code (108 atoms): 30 s on one H100.", "rev-vdW-DF2 single point in our DFT code (108 atoms): 20 s on 16 vCPUs (AMD EPYC).", "rev-vdW-DF2 relaxation with a search for a lower electronic state in our DFT code (108 atoms): 63 s on 16 vCPUs (Intel Xeon 6975P-C).", "r²SCAN+rVV10 spin–orbit single point in our DFT code (108 atoms): 127 s on 32 vCPUs (Intel Xeon).", "r²SCAN+rVV10 spin–orbit single point with a search for a lower electronic state in our DFT code (108 atoms): 16 s on one H100."]}